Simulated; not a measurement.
{"material": "AuAl₂ on ZnO(10-10)", "family": "contacts to zinc oxide and gallium oxide", "design": {"semiconductor": "ZnO", "face": "(10-10)", "contact": "AuAl2"}, "name": "AuAl₂ on ZnO(10-10)", "semiconductor": "ZnO", "semiconductor_face": "(10-10)", "contact": "AuAl2", "contact_structure": "fluorite type", "contact_space_group": "Fm-3m", "spin": "none, so any magnetic order is left out", "terminating_element": null, "segregated_element": null, "method": "Periodic cells of alternating semiconductor and contact, each with two interfaces and its own orientation of the contact, which takes the strain. The learned potential PET-MAD chose each cell's endings and arrangement. Our DFT code then relaxed all but the semiconductor's middle in r²SCAN (PAW, 480 eV). A barrier joins r²SCAN's Fermi level to the bulk's HSE06 band edges through the electrostatic potential in that middle, with spin–orbit coupling in the valence edge. It and the interface energy are means of the cell's two interfaces. The interface energy is against the bulk semiconductor and the strained contact, whose strain energy is the learned potential's, at the chemical potentials given, which are in the middle of any range that is left free, and against the pure element for any added atoms. That with no reservoir has each cell at the potentials that favour it least, of those that the two crystals allow. A relaxation has settled once its forces are under 0.12 eV/Å and the next step promises under 0.03 eV, or once they are under 0.35 eV/Å and two steps have gained under 0.03 eV.", "check_against_measurements": {"summary": "This method failed its comparison with measurements on such contacts. Against published electron barriers of 28 contacts on ZnO and β-Ga₂O₃, it was 0.57 eV off (root mean square), and 0.28 eV too low on average. The difference between two contacts was 0.75 eV off, which is worse than the 0.25 eV of predicting none, as it makes barriers vary with the metal far more than measured ones do. Compounds and interface energies are unchecked. That comparison came before the search was made to favour stoichiometric faces, and a rerun of most of its cases was still worse than predicting none. The calculated gaps of ZnO and β-Ga₂O₃ are only 2.50 and 4.19 eV, against a measured 3.35 (as quoted in Allen's thesis, University of Canterbury, 2008) and 4.88 (as quoted by Mock et al., Physical Review B 96, 245205, 2017), so hole barriers are probably too low. So these values are this method's, and aren't known to be a real contact's.", "properties": {}}, "notes": ["every interface is clean and at 0 K; the search lets the outer 3 to 4 Å of each crystal mix, which for a reactive metal can take up most or all of the contact, as that may be only 11 Å thick", "the search is short and can miss the lowest arrangement, and the barriers have no image lowering or band bending", "the k-mesh is shifted to leave out the zone's centre, so states at a band's very edge aren't sampled; a negative barrier means that the Fermi level lies in the band, and its size is rough", "VASP supplied the band edges' small steps from the k-mesh to the true extrema, and the spin–orbit shift", "in choosing the cells, any more or less O than a stoichiometric face has was priced at whichever end of the semiconductor's range of chemical potentials favours it least"], "caution": "Some of these results are doubtful; see the notes after them.", "electron_barrier_eV": -0.35, "hole_barrier_eV": 2.84, "hse06_band_gap_eV": 2.5, "interface_energy_J_per_m2": -2.65, "interface_energy_with_no_reservoir_J_per_m2": -0.67, "values_are": "means over the cells", "cells_without_a_result": 0, "barrier_standard_error_eV": 0.27, "barrier_standard_error_is": "from the 0.27 eV by which such a contact's cells usually scatter", "chemical_potentials_against_the_elements_eV": {"Zn": -1.64, "O": -1.64, "Au": -0.73, "Al": -0.36}, "cells": [{"contact_face": "(110)", "contact_strains_percent": [6.5, -6.7], "area_angstrom2": 50.8, "formula": "Al29Au13O47Zn40", "electron_barrier_eV": -0.35, "hole_barrier_eV": 2.84, "interface_energy_J_per_m2": -2.65, "rough_electron_barriers_at_the_semiconductors_upper_and_lower_faces_from_the_field_in_its_middle_eV": [-0.6, -0.1], "k_mesh": [4, 4, 1], "largest_force_eV_per_angstrom": 0.082, "relaxation_settled": true, "thickest_mixed_layer_angstrom": 2.1, "contact_atoms": 42, "contact_atoms_over_3.6_angstrom_from_the_semiconductors": 20, "structure_from_the_learned_potential": {"lattice_angstrom": [[3.239, 5.226, 0.0], [-6.478, 5.226, 0.0], [2.416, -1.285, 34.651]], "species": ["Al", "Au", "Al", "Al", "Au", "O", "Au", "Al", "Al", "O", "Al", "O", "Al", "Al", "O", "O", "Zn", "Zn", "O", "O", "Zn", "O", "O", "Zn", "Zn", "Zn", "O", "O", "O", "O", "Zn", "Zn", "Zn", "Zn", "O", "Zn", "O", "Zn", "O", "Zn", "O", "Zn", "O", "Zn", "O", "Zn", "O", "Zn", "O", "Zn", "O", "Zn", "O", "Zn", "O", "Zn", "O", "Zn", "O", "Zn", "O", "Zn", "O", "Zn", "O", "Zn", "O", "Zn", "O", "Zn", "O", "Zn", "O", "Zn", "O", "Zn", "O", "Zn", "O", "Zn", "O", "Zn", "Zn", "Zn", "O", "O", "O", "Zn", "O", "O", "Zn", "Zn", "O", "O", "Al", "Zn", "Al", "O", "O", "O", "Al", "Al", "Al", "Au", "Au", "Au", "Au", "Al", "Al", "Al", "Al", "Al", "Al", "Al", "Al", "Au", "Au", "Al", "Al", "Al", "Al", "Au", "Au", "Al", "Al", "Al", "Al", "Au", "Au"], "cartesian_positions_angstrom": [[-0.159, 3.746, -14.0], [-3.02, 8.064, -13.547], [-4.088, 4.491, -12.941], [0.137, 0.961, -13.027], [-1.792, 5.384, -12.884], [0.063, 2.713, -12.371], [0.974, 5.805, -12.901], [1.685, 3.529, -11.89], [-1.394, 7.531, -11.686], [-5.065, 5.618, -11.895], [-1.887, 2.889, -11.921], [-4.686, 7.969, -10.274], [-4.775, 6.127, -10.222], [-1.708, 5.156, -10.203], [-1.67, 3.321, -10.172], [-3.28, 5.588, -9.472], [-2.815, 8.252, -9.43], [-0.301, 7.722, -9.32], [0.264, 0.678, -9.281], [-0.358, 5.74, -9.268], [-0.119, 2.604, -9.189], [-3.215, 8.48, -7.548], [-3.25, 3.168, -7.516], [-3.231, 10.474, -7.444], [-3.26, 5.152, -7.443], [-0.015, 5.218, -7.423], [-0.0, 3.238, -7.404], [1.617, 5.841, -6.555], [-4.832, 5.852, -6.539], [-1.672, 5.831, -6.532], [-4.812, 7.832, -6.545], [-1.645, 7.803, -6.519], [-1.643, 2.594, -6.499], [-1.622, 5.228, -4.641], [-1.622, 3.248, -4.672], [-4.856, 5.232, -4.649], [-1.62, 8.474, -4.693], [1.62, 5.222, -4.65], [1.626, 3.244, -4.696], [-3.239, 2.62, -3.74], [0.0, 5.866, -3.74], [-3.239, 7.846, -3.74], [-3.239, 5.866, -3.74], [0.0, 2.62, -3.74], [0.0, 0.64, -3.74], [0.0, 5.233, -1.87], [0.0, 3.253, -1.87], [-3.239, 5.233, -1.87], [-3.239, 3.253, -1.87], [0.0, 0.008, -1.87], [-3.239, 8.479, -1.87], [-1.619, 2.62, -0.935], [1.619, 5.866, -0.935], [-1.619, 7.846, -0.935], [-1.619, 5.866, -0.935], [1.619, 2.62, -0.935], [-4.858, 5.866, -0.935], [1.619, 5.233, 0.935], [1.619, 3.253, 0.935], [-1.619, 5.233, 0.935], [-1.619, 3.253, 0.935], [-4.858, 5.233, 0.935], [-1.619, 8.479, 0.935], [0.0, 2.62, 1.87], [0.0, 0.64, 1.87], [-3.239, 2.62, 1.87], [0.0, 5.866, 1.87], [-3.239, 7.846, 1.87], [-3.239, 5.866, 1.87], [0.0, 0.008, 3.74], [-3.239, 8.479, 3.74], [0.0, 5.233, 3.74], [0.0, 3.253, 3.74], [-3.239, 5.233, 3.74], [-3.239, 3.253, 3.74], [1.617, 2.618, 4.659], [-4.851, 5.86, 4.696], [-1.617, 2.606, 4.615], [1.617, 5.854, 4.686], [-1.622, 7.846, 4.633], [-1.618, 5.868, 4.703], [1.68, 5.192, 6.504], [-4.878, 5.178, 6.509], [-1.622, 5.22, 6.519], [-1.645, 3.252, 6.497], [-1.646, 8.415, 6.563], [1.618, 3.22, 6.595], [0.01, 7.826, 7.379], [0.019, 0.679, 7.426], [0.068, 5.82, 7.504], [-0.048, 2.651, 7.467], [-3.259, 7.804, 7.493], [-3.274, 5.756, 7.563], [-0.518, 3.582, 9.197], [-0.061, 5.3, 9.229], [-6.298, 5.501, 9.312], [-3.204, 5.338, 9.324], [-3.0, 8.52, 9.368], [-3.286, 3.416, 9.37], [-1.589, 6.177, 9.575], [-1.535, 7.861, 10.228], [-1.712, 2.966, 10.379], [-4.227, 8.495, 10.756], [1.577, 5.758, 11.05], [-4.721, 6.064, 11.11], [-2.188, 4.597, 12.376], [-2.416, 7.562, 12.638], [0.173, 7.364, 12.767], [0.287, 4.518, 12.876], [-3.116, 10.112, 12.867], [-4.928, 7.372, 13.245], [0.08, 3.238, 15.226], [-3.038, 5.835, 14.77], [-1.739, 8.562, 14.954], [1.45, 5.873, 15.011], [-5.682, 5.87, 15.174], [-2.432, 3.237, 15.022], [0.127, 7.167, 17.186], [-3.113, 9.724, 17.232], [-4.913, 7.239, 17.234], [-1.731, 4.592, 17.094], [0.832, 4.618, 17.281], [-2.406, 7.153, 17.005], [-2.883, 5.893, 19.201], [-0.035, 3.254, 19.31], [1.475, 5.814, 19.544], [-1.896, 8.452, 19.394], [-2.545, 3.347, 19.295], [-5.641, 5.948, 19.316]]}, "structure_relaxed_in_r2scan": {"lattice_angstrom": [[3.239, 5.226, 0.0], [-6.478, 5.226, 0.0], [2.368, -1.231, 34.579]], "species": ["Al", "Au", "Al", "Al", "Au", "O", "Au", "Al", "Al", "O", "Al", "O", "Al", "Al", "O", "O", "Zn", "Zn", "O", "O", "Zn", "O", "O", "Zn", "Zn", "Zn", "O", "O", "O", "O", "Zn", "Zn", "Zn", "Zn", "O", "Zn", "O", "Zn", "O", "Zn", "O", "Zn", "O", "Zn", "O", "Zn", "O", "Zn", "O", "Zn", "O", "Zn", "O", "Zn", "O", "Zn", "O", "Zn", "O", "Zn", "O", "Zn", "O", "Zn", "O", "Zn", "O", "Zn", "O", "Zn", "O", "Zn", "O", "Zn", "O", "Zn", "O", "Zn", "O", "Zn", "O", "Zn", "Zn", "Zn", "O", "O", "O", "Zn", "O", "O", "Zn", "Zn", "O", "O", "Al", "Zn", "Al", "O", "O", "O", "Al", "Al", "Al", "Au", "Au", "Au", "Au", "Al", "Al", "Al", "Al", "Al", "Al", "Al", "Al", "Au", "Au", "Al", "Al", "Al", "Al", "Au", "Au", "Al", "Al", "Al", "Al", "Au", "Au"], "cartesian_positions_angstrom": [[-0.11, 3.733, -13.972], [-3.076, 8.051, -13.558], [-4.141, 4.502, -12.922], [0.126, 1.04, -13.029], [-1.825, 5.349, -12.916], [0.037, 2.751, -12.296], [0.959, 5.825, -12.868], [1.683, 3.584, -11.868], [-1.35, 7.495, -11.755], [-5.099, 5.641, -11.89], [-1.874, 2.912, -11.92], [-4.68, 7.984, -10.259], [-4.785, 6.148, -10.227], [-1.711, 5.186, -10.224], [-1.676, 3.346, -10.152], [-3.287, 5.609, -9.469], [-2.79, 8.182, -9.461], [-0.296, 7.727, -9.349], [0.265, 0.719, -9.269], [-0.363, 5.736, -9.256], [-0.108, 2.646, -9.202], [-3.213, 8.473, -7.559], [-3.245, 3.178, -7.516], [-3.231, 10.46, -7.475], [-3.258, 5.161, -7.47], [-0.012, 5.225, -7.43], [0.003, 3.245, -7.393], [1.623, 5.843, -6.552], [-4.831, 5.849, -6.539], [-1.676, 5.837, -6.526], [-4.806, 7.827, -6.56], [-1.639, 7.812, -6.536], [-1.642, 2.596, -6.512], [-1.624, 5.228, -4.653], [-1.623, 3.248, -4.668], [-4.856, 5.232, -4.663], [-1.62, 8.473, -4.688], [1.621, 5.22, -4.663], [1.627, 3.242, -4.692], [-3.239, 2.62, -3.74], [0.0, 5.866, -3.74], [-3.239, 7.846, -3.74], [-3.239, 5.866, -3.74], [0.0, 2.62, -3.74], [0.0, 0.64, -3.74], [0.0, 5.233, -1.87], [0.0, 3.253, -1.87], [-3.239, 5.233, -1.87], [-3.239, 3.253, -1.87], [0.0, 0.008, -1.87], [-3.239, 8.479, -1.87], [-1.619, 2.62, -0.935], [1.619, 5.866, -0.935], [-1.619, 7.846, -0.935], [-1.619, 5.866, -0.935], [1.619, 2.62, -0.935], [-4.858, 5.866, -0.935], [1.619, 5.233, 0.935], [1.619, 3.253, 0.935], [-1.619, 5.233, 0.935], [-1.619, 3.253, 0.935], [-4.858, 5.233, 0.935], [-1.619, 8.479, 0.935], [0.0, 2.62, 1.87], [0.0, 0.64, 1.87], [-3.239, 2.62, 1.87], [0.0, 5.866, 1.87], [-3.239, 7.846, 1.87], [-3.239, 5.866, 1.87], [0.0, 0.008, 3.74], [-3.239, 8.479, 3.74], [0.0, 5.233, 3.74], [0.0, 3.253, 3.74], [-3.239, 5.233, 3.74], [-3.239, 3.253, 3.74], [1.617, 2.616, 4.68], [-4.851, 5.855, 4.695], [-1.618, 2.604, 4.637], [1.618, 5.85, 4.683], [-1.622, 7.843, 4.654], [-1.619, 5.863, 4.704], [1.673, 5.188, 6.519], [-4.878, 5.172, 6.525], [-1.619, 5.22, 6.539], [-1.655, 3.25, 6.501], [-1.653, 8.405, 6.571], [1.61, 3.212, 6.6], [0.008, 7.829, 7.423], [0.017, 0.669, 7.434], [0.068, 5.82, 7.512], [-0.055, 2.635, 7.501], [-3.272, 7.786, 7.521], [-3.28, 5.74, 7.579], [-0.551, 3.578, 9.185], [-0.062, 5.286, 9.24], [-6.293, 5.465, 9.325], [-3.202, 5.311, 9.355], [-3.017, 8.51, 9.372], [-3.299, 3.399, 9.35], [-1.59, 6.173, 9.556], [-1.542, 7.85, 10.246], [-1.712, 2.982, 10.423], [-4.225, 8.531, 10.796], [1.558, 5.775, 11.031], [-4.725, 6.06, 11.133], [-2.206, 4.611, 12.345], [-2.414, 7.607, 12.643], [0.16, 7.364, 12.752], [0.285, 4.525, 12.871], [-3.146, 10.113, 12.892], [-4.899, 7.417, 13.253], [0.082, 3.252, 15.201], [-2.999, 5.848, 14.753], [-1.738, 8.598, 14.954], [1.477, 5.904, 14.981], [-5.65, 5.897, 15.157], [-2.438, 3.25, 15.023], [0.159, 7.149, 17.136], [-3.095, 9.741, 17.205], [-4.89, 7.236, 17.204], [-1.712, 4.628, 17.07], [0.855, 4.622, 17.256], [-2.38, 7.167, 16.983], [-2.815, 5.898, 19.219], [-0.023, 3.252, 19.25], [1.497, 5.858, 19.514], [-1.898, 8.511, 19.35], [-2.526, 3.32, 19.21], [-5.597, 5.964, 19.296]]}}], "notes_on_the_results": {"notes": ["in cell 1 one or more of the contact's atoms have at least four O neighbours, as in their oxide, which the mixed layer's thickness can miss; the barrier is that of this reacted interface", "in cell 1 the two interfaces together hold much more O than the semiconductor's formula gives, as the search could add and remove atoms; a real contact with less O to draw on could have another barrier", "at electron barriers under 0.37 eV the Fermi level is inside r²SCAN's own conduction band, whose electrons may hold the barrier up", "in its cell the two crystals have mixed, so the interface isn't abrupt: the barrier there is that of the mixed layer found, and not of the contact's own crystal and face, and the interface energy includes the heat of that reaction, as far as this thin cell and short search let it go", "the search could add or remove atoms at the chemical potentials given, as if from a reservoir, and the interface energy includes what that gained; had the two crystals been their only source, with pure elements left over, the same cells would give −0.67 J/m², or less if those elements reacted in turn"]}, "run_times": ["structure search with the learned potential PET-MAD (129 atoms): 643 s on 16 vCPUs (AMD EPYC).", "r²SCAN relaxation in our DFT code (129 atoms): 90 s on 16 vCPUs (Intel Xeon).", "r²SCAN single point in our DFT code (129 atoms): 270 s on 16 vCPUs (AMD EPYC)."]}